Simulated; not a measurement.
{"formula": "NiInCr4S8", "space_group": "F-43m", "property": "Bader charges", "method": {"name": "r²SCAN, with Bader's analysis of the density", "program": "our DFT code", "known_error": "In our tests on over 100 crystals, our DFT code's and VASP's mean charges of an element differed by 0.01 e in the median, and by about 0.3 e at most, in perchlorates, where our DFT code's match a calculation with all the electrons."}, "notes": ["A Bader charge is not an oxidation state: in a salt it's usually smaller, and in an alloy it also counts how the atoms share the space.", "Our own script averages the atoms' charges, and gives any maximum of the density on a bond between two like atoms of a non-metal or metalloid to those atoms.", "The remaining notes are on the crystal's structure and ground state.", "r²SCAN's large moments can open a gap in a chalcogenide or pnictide of Fe, Co or Ni that is really a metal, as FeSe is, though a real gap may also be over twice as wide.", "r²SCAN can choose the wrong magnetic order, or give one to a crystal that really has none."], "caution": "The crystal's structure or ground state is in some doubt; see the notes after the results.", "structure": {"cell": {"a": 10.04}, "sites": [["Ni", "4a", 0, 0, 0], ["In", "4c", 0.25, 0.25, 0.25], ["Cr", "16e", 0.6307, 0.6307, 0.6307], ["S", "16e", 0.3898, 0.3898, 0.3898], ["S", "16e", 0.8694, 0.8694, 0.8694]], "relaxed_in": "r²SCAN", "starting_structure": "a calculated one, made by putting other elements into a structure from the Materials Project or the Crystallography Open Database and relaxing it with the learned potential PET-OMat"}, "values": {"mean_charges_e": {"Ni": 0.64, "In": 1.36, "Cr": 1.4, "S": -0.95}, "mean_basin_volumes_Å3": {"Ni": 13.9, "In": 17.9, "Cr": 9.7, "S": 22.8}}, "ground_state": {"method": "r²SCAN", "program": "our DFT code", "energy_above_hull_meV_per_atom": 0, "magnetic_order": "antiferromagnetic"}, "notes_on_the_results": {"notes": ["The remaining notes are on the crystal's structure and ground state.", "In its magnetic order, a distortion strains the crystal by up to 2.1% and shifts atoms by up to 0.08 Å, which is averaged out in the structure that is given."]}, "run_times": {"this_property": ["Our DFT code, r²SCAN single point with Bader charges (28 atoms, 72 k-points, spin-polarised): 45 s on 16 vCPUs (AMD EPYC)."]}}